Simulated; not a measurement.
{"material": "amorphous SiO₂/largely crystalline HfO₂ with an oxide layer of In", "family": "dipole layers between amorphous silica and largely crystalline hafnia", "design": {"dopant": "In", "codopant": null, "share": 50}, "added_cations_1e14_per_cm2": {"In": 7.26}, "method": "Learned potentials made this structure. NEP89 quenched the two films, and PET-MAD relaxed them, and then, with every mass set to 25 u, melted the middle of the stack at 5000 K, held it at 3200 K for 4.5 ps, cooled it to 1400 K in 9 ps and then to 100 K, and relaxed it. r²SCAN at 500 eV (PAW, Γ point, dipole correction) then relaxed it for up to 12 steps, towards 0.12 eV/Å. Atoms tagged 0 stayed where the potentials put them, and those tagged 2 moved as one body. The undoped stacks' and crystalline oxides' values were calculated beforehand in the DFT code, with the same PAW files. A threshold shift is the vacuum step of a blank, which is the same stack with a layer of HfO₂, less this stack's.", "check_against_measurements": "This method missed its check: for six elements, differences between mean shifts were 0.32 V off, where 0.25 was allowed and predicting no change gives 0.44. That supports a large change's direction, and not its size. The other quantities are unchecked. No measured shift was compared for In.", "limits": "There is no silicon channel, gate metal or fixed charge, and the layer was put at the interface by hand. The potentials have no explicit long-range electrostatics. PET-MAD's energies favour large dipoles more than r²SCAN's do, so it probably exaggerates differences between layers. The slab's free faces can set its gap. The melt's height is fixed by an assumed volume for each oxide, which the added thickness mostly repeats.", "note": "This is one small glass. Its step scatters from glass to glass by 0.6 to 1.2 V, depending on the layer, so only the mean of many is a prediction. A state's shares are as the DFT code divides it among the atoms, and another division would give other shares.", "zero_of_the_shifts": "The blank only adds HfO₂ to HfO₂, which should shift nothing, yet its vacuum step lies 0.26 ± 0.05 V from that of the stack with no layer, for an unknown cause. So the zero of these shifts is unsure by about that much, and those from the blank were mostly more negative than the measured ones. This layer's mean shift is negative from the blank and positive from the stack with no layer, so the calculation doesn't show which way it moves a threshold.", "threshold_shift_of_all_cells_V": {"mean": -0.026, "standard_error": 0.066, "cells": 124, "mean_from_the_stack_with_no_layer": 0.25}, "r2SCAN": {"vacuum_step_hafnia_less_silica_eV": -1.29, "slab_gap_eV": 3.055, "highest_filled_state_shares": {"Si": 0.0, "O": 0.95, "Hf": 0.04, "In": 0.02}, "lowest_empty_state_shares": {"Si": 0.04, "O": 0.56, "Hf": 0.04, "In": 0.36}, "threshold_shift_V": -0.315, "largest_force_left_eV_per_angstrom": 0.12, "dopants": {"In": {"effective_coordination_number": 4.69, "oxygen_bond_angstrom": 2.127, "share_of_its_oxygens_on_Si": 0.43, "share_of_its_oxygens_on_Hf": 0.57}}, "Si_O_Si_bridges": 41, "oxygens_on_one_Si": 14, "O_O_bonds": 0}, "structure_from_the_learned_potentials": {"cell_angstrom": [10.5, 10.5, 29.0], "elements": "Si Si O O Si O O Si O Si Si Si O O O O Si Si O O O O Si O O O O O Si O Si O O O O O Si O Si O Si O O O O O O O O O Si O Si Si Si Si O Si O O O O O Si Si O O O O O O Si O Hf O Hf O O O O O O O O O Hf O Hf Hf O O O O O O Hf Hf O Hf Hf O O O O O O Hf Hf O Hf Hf Hf O O Hf O Hf O O Hf O Hf O O Hf Hf O Hf O O O O O O Hf O O O O Hf O Hf O O In In O O O O In O In O In O O O In In O O O In", "tags": "01100001000110100010110101011010010101101011100000010111000111101101010122212111112121121221121211112112222111212221222222221211222111221122111111111111111111111111", "positions_angstrom": [[4.136, 7.156, 6.396], [9.536, 9.302, 13.156], [7.67, 0.621, 15.348], [8.192, 3.64, 8.714], [0.783, 10.255, 6.048], [3.46, 0.611, 9.08], [5.888, 6.121, 8.614], [3.442, 5.874, 12.614], [10.328, 5.417, 7.993], [1.398, 2.364, 6.541], [1.23, 7.497, 5.967], [7.867, 5.459, 12.321], [10.03, 8.121, 12.135], [1.045, 3.868, 6.117], [2.27, 3.234, 9.807], [9.166, 0.664, 8.913], [3.33, 0.616, 7.472], [4.938, 7.411, 9.011], [7.79, 5.64, 13.949], [4.761, 0.127, 6.933], [6.093, 2.097, 12.87], [8.629, 3.016, 15.858], [5.347, 4.935, 7.592], [4.677, 0.02, 16.517], [4.253, 4.158, 8.502], [8.758, 8.571, 14.463], [7.31, 9.97, 7.149], [1.474, 6.45, 9.822], [9.201, 7.086, 11.226], [4.71, 5.647, 6.277], [8.716, 2.244, 9.594], [0.608, 2.029, 7.922], [0.932, 1.259, 5.412], [4.953, 2.876, 10.615], [3.703, 7.352, 7.955], [3.608, 4.953, 11.262], [5.804, 9.42, 7.217], [7.493, 2.022, 10.626], [7.443, 2.022, 16.186], [8.168, 1.87, 6.767], [1.006, 2.245, 9.557], [9.794, 10.191, 6.644], [7.37, 9.079, 17.688], [8.516, 10.243, 12.384], [2.45, 7.199, 12.139], [0.265, 6.257, 5.524], [1.03, 7.616, 7.596], [5.348, 8.243, 6.149], [2.071, 10.156, 7.066], [5.714, 8.797, 8.721], [7.937, 3.423, 7.141], [10.117, 2.769, 10.21], [8.584, 0.428, 7.391], [2.635, 10.463, 10.347], [3.766, 3.829, 10.047], [2.482, 7.495, 10.508], [6.418, 3.913, 6.964], [10.377, 4.962, 6.43], [2.784, 7.264, 5.539], [4.135, 7.426, 10.394], [9.409, 5.508, 11.719], [6.892, 4.347, 11.733], [0.337, 10.142, 13.653], [0.256, 6.779, 8.761], [6.334, 2.822, 11.469], [7.586, 7.011, 11.69], [2.973, 2.084, 6.843], [9.525, 7.344, 9.654], [0.846, 8.879, 5.197], [2.033, 8.963, 10.06], [8.918, 4.305, 6.186], [1.401, 10.486, 14.841], [3.553, 0.157, 23.739], [10.173, 7.155, 22.276], [6.039, 1.906, 21.976], [8.665, 5.451, 19.674], [6.037, 5.405, 21.983], [4.633, 3.708, 20.116], [5.756, 9.193, 13.628], [9.898, 3.677, 20.096], [5.302, 7.482, 15.919], [4.986, 5.635, 18.215], [0.788, 8.903, 21.983], [9.981, 8.822, 18.049], [0.785, 5.406, 21.989], [0.959, 7.149, 18.236], [2.029, 1.884, 17.959], [2.26, 1.906, 23.368], [5.85, 0.058, 18.347], [8.802, 3.654, 23.744], [8.762, 1.911, 21.78], [7.627, 6.176, 16.726], [7.407, 0.112, 19.819], [3.515, 1.912, 21.784], [7.438, 1.436, 17.747], [10.173, 3.655, 22.273], [3.291, 1.943, 19.706], [2.564, 9.28, 14.653], [0.752, 3.64, 18.421], [8.53, 1.895, 19.551], [6.038, 8.904, 21.98], [2.124, 9.04, 18.04], [10.034, 1.906, 18.235], [3.514, 8.903, 21.787], [3.551, 3.655, 23.742], [8.76, 5.404, 21.787], [2.259, 5.404, 23.372], [3.385, 8.858, 19.745], [4.83, 8.694, 18.285], [8.589, 8.877, 19.616], [2.259, 8.904, 23.371], [0.814, 0.199, 18.407], [8.802, 0.158, 23.734], [8.8, 7.155, 23.746], [7.508, 8.904, 23.368], [2.055, 5.293, 18.118], [10.176, 0.156, 22.267], [6.36, 3.654, 23.793], [3.51, 5.404, 21.786], [7.51, 1.906, 23.364], [3.55, 7.154, 23.741], [4.926, 0.156, 22.269], [6.363, 0.157, 23.794], [1.11, 3.654, 23.8], [3.488, 5.433, 19.688], [7.508, 5.404, 23.371], [7.507, 3.779, 19.141], [2.335, 5.15, 15.834], [1.113, 0.156, 23.794], [1.11, 7.157, 23.803], [6.36, 7.156, 23.796], [9.943, 0.085, 20.035], [4.697, 0.074, 20.097], [2.168, 0.193, 19.925], [4.922, 3.655, 22.268], [8.762, 8.901, 21.785], [4.76, 1.859, 18.304], [4.569, 7.143, 20.259], [0.788, 1.907, 21.98], [4.923, 7.153, 22.27], [2.137, 7.164, 19.799], [6.242, 7.161, 17.724], [9.933, 7.196, 20.119], [9.989, 5.477, 18.142], [3.598, 8.683, 16.386], [6.893, 0.356, 13.387], [7.441, 7.089, 19.472], [2.206, 1.363, 14.875], [2.726, 5.18, 13.86], [5.999, 2.746, 16.069], [3.828, 8.849, 12.988], [2.053, 7.085, 16.401], [6.526, 7.348, 14.232], [0.544, 4.387, 16.067], [9.021, 4.968, 15.886], [3.628, 3.848, 16.496], [4.727, 6.754, 13.104], [3.53, 10.354, 11.666], [3.756, 1.839, 16.17], [5.676, 3.711, 17.974], [0.464, 10.36, 16.216], [1.315, 0.891, 10.382], [2.098, 3.603, 19.91], [8.916, 9.595, 16.268]]}, "structure_after_r2SCAN": {"cell_angstrom": [10.5, 10.5, 29.0], "elements": "Si Si O O Si O O Si O Si Si Si O O O O Si Si O O O O Si O O O O O Si O Si O O O O O Si O Si O Si O O O O O O O O O Si O Si Si Si Si O Si O O O O O Si Si O O O O O O Si O Hf O Hf O O O O O O O O O Hf O Hf Hf O O O O O O Hf Hf O Hf Hf O O O O O O Hf Hf O Hf Hf Hf O O Hf O Hf O O Hf O Hf O O Hf Hf O Hf O O O O O O Hf O O O O Hf O Hf O O In In O O O O In O In O In O O O In In O O O In", "tags": "01100001000110100010110101011010010101101011100000010111000111101101010122212111112121121221121211112112222111212221222222221211222111221122111111111111111111111111", "positions_angstrom": [[4.136, 7.156, 6.396], [9.556, 9.165, 13.017], [7.742, 0.529, 15.136], [8.192, 3.64, 8.714], [0.783, 10.255, 6.048], [3.46, 0.611, 9.08], [5.888, 6.121, 8.614], [3.469, 5.814, 12.549], [10.328, 5.417, 7.993], [1.398, 2.364, 6.541], [1.23, 7.497, 5.967], [7.862, 5.355, 12.203], [10.078, 7.942, 12.07], [1.045, 3.868, 6.117], [2.246, 3.221, 9.774], [9.166, 0.664, 8.913], [3.33, 0.616, 7.472], [4.938, 7.411, 9.011], [7.848, 5.523, 13.826], [4.761, 0.127, 6.933], [6.078, 1.988, 12.798], [8.616, 2.944, 15.744], [5.347, 4.935, 7.592], [4.648, -0.134, 16.322], [4.253, 4.158, 8.502], [8.768, 8.454, 14.32], [7.31, 9.97, 7.149], [1.454, 6.448, 9.829], [9.183, 6.99, 11.139], [4.71, 5.647, 6.277], [8.706, 2.23, 9.579], [0.608, 2.029, 7.922], [0.932, 1.259, 5.412], [4.899, 2.796, 10.581], [3.703, 7.352, 7.955], [3.617, 4.937, 11.176], [5.804, 9.42, 7.217], [7.461, 1.967, 10.57], [7.456, 1.902, 15.995], [8.168, 1.87, 6.767], [0.984, 2.229, 9.558], [9.794, 10.191, 6.644], [7.358, 8.948, 17.493], [8.542, 10.06, 12.176], [2.469, 7.149, 12.128], [0.265, 6.257, 5.524], [1.03, 7.616, 7.596], [5.348, 8.243, 6.149], [2.071, 10.156, 7.066], [5.714, 8.797, 8.721], [7.937, 3.423, 7.141], [10.098, 2.744, 10.218], [8.584, 0.428, 7.391], [2.638, 10.457, 10.345], [3.747, 3.785, 10.014], [2.47, 7.486, 10.514], [6.418, 3.913, 6.964], [10.377, 4.962, 6.43], [2.784, 7.264, 5.539], [4.128, 7.442, 10.388], [9.374, 5.388, 11.539], [6.83, 4.273, 11.656], [0.328, 10.052, 13.489], [0.256, 6.779, 8.761], [6.288, 2.745, 11.413], [7.578, 6.926, 11.621], [2.973, 2.084, 6.843], [9.487, 7.347, 9.584], [0.846, 8.879, 5.197], [2.028, 8.957, 10.073], [8.918, 4.305, 6.186], [1.407, 10.385, 14.66], [3.545, 0.005, 23.53], [10.165, 7.003, 22.066], [6.031, 1.753, 21.766], [8.644, 5.295, 19.472], [6.029, 5.252, 21.773], [4.628, 3.562, 19.906], [5.844, 9.074, 13.487], [9.888, 3.544, 19.881], [5.264, 7.361, 15.759], [4.969, 5.492, 18.011], [0.78, 8.751, 21.774], [9.963, 8.675, 17.849], [0.778, 5.254, 21.779], [0.925, 7.008, 18.079], [2.022, 1.734, 17.764], [2.252, 1.754, 23.158], [5.837, -0.083, 18.145], [8.794, 3.502, 23.535], [8.754, 1.758, 21.57], [7.593, 6.082, 16.511], [7.392, -0.032, 19.628], [3.507, 1.76, 21.574], [7.437, 1.286, 17.542], [10.165, 3.503, 22.063], [3.292, 1.797, 19.498], [2.558, 9.179, 14.48], [0.743, 3.474, 18.21], [8.514, 1.746, 19.347], [6.03, 8.752, 21.771], [2.105, 8.881, 17.866], [10.02, 1.752, 18.046], [3.506, 8.751, 21.577], [3.543, 3.502, 23.532], [8.752, 5.252, 21.578], [2.251, 5.252, 23.163], [3.377, 8.711, 19.551], [4.818, 8.564, 18.097], [8.574, 8.738, 19.42], [2.251, 8.751, 23.161], [0.819, 0.058, 18.22], [8.794, 0.006, 23.525], [8.792, 7.003, 23.536], [7.5, 8.751, 23.159], [2.029, 5.163, 17.942], [10.168, 0.003, 22.058], [6.352, 3.502, 23.584], [3.502, 5.252, 21.576], [7.502, 1.754, 23.155], [3.542, 7.002, 23.531], [4.918, 0.004, 22.06], [6.355, 0.005, 23.584], [1.102, 3.501, 23.59], [3.477, 5.285, 19.487], [7.5, 5.252, 23.161], [7.49, 3.637, 18.92], [2.341, 5.006, 15.712], [1.105, 0.004, 23.584], [1.102, 7.005, 23.594], [6.352, 7.003, 23.587], [9.932, -0.074, 19.83], [4.69, -0.068, 19.894], [2.162, 0.051, 19.732], [4.914, 3.502, 22.059], [8.754, 8.749, 21.576], [4.772, 1.711, 18.103], [4.574, 6.992, 20.042], [0.78, 1.755, 21.771], [4.915, 7.001, 22.06], [2.132, 7.02, 19.618], [6.216, 7.032, 17.554], [9.937, 7.035, 19.899], [9.941, 5.334, 17.906], [3.548, 8.533, 16.211], [6.955, 0.244, 13.185], [7.439, 6.942, 19.273], [2.204, 1.266, 14.666], [2.761, 5.06, 13.756], [5.996, 2.584, 15.846], [3.912, 8.78, 12.883], [1.996, 6.945, 16.218], [6.569, 7.22, 14.141], [0.575, 4.196, 15.919], [9.057, 4.883, 15.744], [3.646, 3.693, 16.359], [4.773, 6.654, 13.015], [3.552, 10.348, 11.646], [3.778, 1.697, 15.94], [5.657, 3.572, 17.736], [0.489, 10.246, 16.044], [1.314, 0.881, 10.382], [2.091, 3.45, 19.698], [8.921, 9.5, 16.103]]}, "run_times": ["melt and quench of 2 cells with the learned potential PET-MAD, 64 runs (164 atoms): 2,241 to 4,167 s each on 4 vCPUs (AMD EPYC, Intel Xeon).", "r²SCAN relaxation, 127 runs (164 atoms): 98 to 1,196 s each on 16 vCPUs (AMD EPYC, Intel Xeon).", "HSE06 single point, 4 runs (164 atoms): 420 to 508 s each on 16 vCPUs (AMD EPYC)."]}